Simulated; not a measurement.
{"formula": "ZnAs2", "space_group": "P2_1/c", "property": "self-trapping of a carrier as a small polaron", "of": {"carrier": "hole"}, "method": {"name": "r²SCAN supercell at one k-point, searched from several distortions in PBEsol, with the carrier's self-interaction avoided by taking its energy from an orbital of the distorted, neutral cell and its forces from a run with a twentieth of it", "program": "VASP 6.6.1, with our DFT code for the permittivities", "known_error": "In 34 cases in oxides and halides, of which only three were free holes, it agreed with measurement on whether a carrier traps itself."}, "notes": ["Only a few of the crystal's bonds and sites were distorted, so a trap elsewhere isn't ruled out."], "values": {"trapping_energy_eV": 0.0}, "structure": {"cell": {"a": 9.274, "b": 7.69, "c": 8.015, "beta": 102.48}, "sites": [["Zn", "4e", 0.0817, 0.2493, 0.3946], ["Zn", "4e", 0.3888, 0.6002, 0.2232], ["As", "4e", 0.067, 0.7442, 0.8924], ["As", "4e", 0.2377, 0.5127, 0.4329], ["As", "4e", 0.2434, 0.5082, 0.9364], ["As", "4e", 0.3852, 0.5759, 0.7194]], "relaxed_in": "r²SCAN", "starting_structure": "a measured one from the Crystallography Open Database"}, "ground_state": {"method": "r²SCAN", "program": "our DFT code", "energy_above_hull_meV_per_atom": 0, "magnetic_order": "none"}, "notes_on_the_results": {"notes": ["The supercell has 48 atoms, and its images lie 10.9 Å apart. In that cell, at one mean-value k-point, away from Γ, VASP relaxed seven starting distortions with PBEsol, in which none bound the hole, and then the likeliest of them with r²SCAN. In r²SCAN, at that k-point, the undistorted cell's highest filled orbital is 72% on As and 28% on Zn, counting only what lies within spheres about the atoms.", "No self-trapped hole was found. From the likeliest starting structure it spread too far to count as localised in both functionals, even when the forces that it exerts on the atoms were artificially increased. So the trapping energy is given as 0. A large polaron, wider than the cell, isn't ruled out.", "A starting distortion around a single atom was calculated for As and Zn. A lower state may have been missed, since the starting structures covered two of the four sites of As. The valence-band top is mixed with Zn's 3d levels, which r²SCAN puts too high. That favours a free hole, so a hole that would trap itself may have been missed.", "The remaining notes are on the crystal's structure and ground state.", "At its size, the gap in r²SCAN is typically 20 to 40% too narrow, by our tests, and can be under half the real one."]}, "run_times": {"this_property": ["Our DFT code, r²SCAN single point (24 atoms, 3×3×3 k-mesh): 22 s on 4 vCPUs (AMD EPYC).", "Our DFT code, r²SCAN DFPT permittivity and Born charges with their ground state (24 atoms, 18 k-points): 9.9 min on 16 vCPUs (AMD EPYC).", "Our DFT code, r²SCAN DFPT Γ-point phonons with their ground state (24 atoms, 18 k-points): 60 min on 16 vCPUs (AMD EPYC)."]}}